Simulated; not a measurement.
{"formula": "Sc4GeN3", "space_group": "P6_3/mmc", "property": "orbital make-up of the electronic states", "method": {"name": "r²SCAN, with Löwdin's projections of the states", "program": "our DFT code", "known_error": "In our tests on 61 crystals, our DFT code and VASP agreed within 0.05 eV on a centre and 1 point on a share nine times in ten, but another choice of orbitals often changes a share by 10 to 60% of itself, and typically moves a centre by 0.1 eV, or by 0.3 for an early metal's d and 0.7 for a metal's p."}, "notes": ["Our DFT code projects the states on free atoms' orbitals, made orthogonal by Löwdin's method, and our own script averages over energy, so counts and shares are approximate.", "A shell's centre is the mean energy of the middle 80% of its filled states, over all its element's atoms, and its marks are the means around their 10% and 90% points. Its count includes its share of the bonds, so a formally empty shell has one too.", "What a shell has below the lowest energy that is counted, as in the 2s bands of N, O and F, is left out, so its count can be short.", "Energies are from the Fermi level, and states are counted down to −12 eV, or −17 for Ge 4s. A shell may have gaps between its marks, so its centre is a mean and needn't be a level. Weight in a distant band can pull a mark far out, and the centre too.", "Densities of states are of both spins, and are converged to about 5%, except beside narrow peaks and in dips. Those at the Fermi level are averaged over about 0.1 eV, so beside a steep edge they take in its tail.", "The rest of the states lies in shells that aren't named, such as most elements' outer s, or in no orbital, as between the atoms. Most metals' empty p shells aren't projected on, so their neighbours' counts and shares take in part of that weight.", "The d shell of Sc is wide enough to take in part of the neighbours' states, so its weight in the filled states and at the Fermi level can be too high."], "structure": {"cell": {"a": 3.212, "c": 23.861}, "sites": [["Sc", "4e", 0, 0, 0.1584], ["Sc", "4f", "1/3", "2/3", 0.0528], ["Ge", "2c", "1/3", "2/3", 0.25], ["N", "2a", 0, 0, 0], ["N", "4f", "1/3", "2/3", 0.6106]], "relaxed_in": "r²SCAN", "starting_structure": "a calculated one from the Open Quantum Materials Database"}, "values": {"filled_shells": {"Sc 3d": {"electrons_per_atom": 1.6, "centre_eV": -3.43, "lower_mark_eV": -5.5, "upper_mark_eV": -0.7}, "Ge 4s": {"electrons_per_atom": 1.5, "centre_eV": -8.46, "lower_mark_eV": -10.4, "upper_mark_eV": -4.9}, "Ge 4p": {"electrons_per_atom": 3.0, "centre_eV": -2.63, "lower_mark_eV": -6.1, "upper_mark_eV": -1.1}, "N 2p": {"electrons_per_atom": 4.2, "centre_eV": -4.01, "lower_mark_eV": -5.3, "upper_mark_eV": -3.0}}, "states_at_the_fermi_level_per_eV_per_atom": 0.14, "mean_states_per_eV_per_atom_in_ranges_from_the_fermi_level": {"−1.5 to 0 eV": 0.13, "−0.3 to 0 eV": 0.14, "0 to 0.3 eV": 0.17, "0 to 1.5 eV": 0.33}, "shares_at_the_fermi_level_percent": {"Sc 3d": 77, "Ge 4p": 16, "N 2p": 3, "Ge 4s": 1, "the rest": 3}, "states_at_the_fermi_level_per_eV_per_atom_of_its_element": {"Sc 3d": 0.22, "Ge 4s": 0.012, "Ge 4p": 0.18, "N 2p": 0.013}}, "ground_state": {"method": "r²SCAN", "program": "our DFT code", "energy_above_hull_meV_per_atom": 31, "magnetic_order": "none"}, "notes_on_the_results": {"notes": ["Within 1.5 eV of the Fermi level the density of states, per eV and atom and averaged over about 0.1 eV, is highest (0.50) at the upper end of that range. Within 1.5 eV of the Fermi level it is lowest (0.063) at −1.45 eV."]}, "run_times": {"this_property": ["Our DFT code, r²SCAN single point with density of states (16 atoms, 507 k-points, 1,728-point k-mesh for the density of states): 16 s on 16 vCPUs (AMD EPYC)."]}}